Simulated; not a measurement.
{"formula": "C14H18N2O5", "space_group": "P-1", "property": "band gap", "method": {"name": "HSE06, without phonons or spin–orbit coupling, but for the values that name the coupling", "program": "dft", "known_error": ""}, "notes": ["Coordinates of k are in the reciprocal axes of the conventional cell."], "structure": {"cell": {"a": 5.438, "b": 10.327, "c": 12.133, "alpha": 85.38, "beta": 82.26, "gamma": 76.42}, "sites": [["C", "2i", 0.0189, 0.2159, 0.4375], ["C", "2i", 0.0141, 0.3181, 0.5182], ["C", "2i", 0.0576, 0.2092, 0.1136], ["C", "2i", 0.0818, 0.8049, 0.0643], ["C", "2i", 0.0787, 0.2368, -0.0006], ["C", "2i", 0.1235, 0.8576, 0.8335], ["C", "2i", 0.1367, 0.8923, 0.7093], ["C", "2i", 0.1444, 0.7757, 0.6397], ["C", "2i", 0.2481, 0.9951, 0.3846], ["C", "2i", 0.2665, 0.8702, 0.0119], ["C", "2i", 0.285, 0.8964, 0.8976], ["C", "2i", 0.3044, 0.4438, 0.2484], ["C", "2i", 0.3339, 0.6528, 0.6573], ["C", "2i", 0.4114, 0.4699, 0.1298], ["H", "2i", 0.064, 0.268, 0.5975], ["H", "2i", 0.0911, 0.2533, 0.7957], ["H", "2i", 0.1113, 0.9174, 0.2647], ["H", "2i", 0.1712, 0.6137, 0.4698], ["H", "2i", 0.1199, 0.4181, 0.2548], ["H", "2i", 0.1876, 0.2382, 0.1621], ["H", "2i", 0.1557, 0.3768, 0.4891], ["H", "2i", 0.2224, 0.2873, 0.9584], ["H", "2i", 0.2751, 0.5471, 0.0889], ["H", "2i", 0.309, 0.9308, 0.6847], ["H", "2i", 0.287, 0.5284, 0.2993], ["H", "2i", 0.3345, 0.0993, 0.5051], ["H", "2i", 0.3432, 0.3829, 0.7074], ["H", "2i", 0.3915, 0.9012, 0.0617], ["H", "2i", 0.4275, 0.9485, 0.8572], ["H", "2i", 0.4521, 0.3795, 0.0835], ["H", "2i", 0.4471, 0.2296, 0.6959], ["H", "2i", 0.4125, 0.4956, 0.8735], ["O", "2i", 0.0619, 0.7843, 0.1765], ["O", "2i", 0.3189, 0.5413, 0.6345], ["O", "2i", 0.3486, 0.2966, 0.7473], ["O", "2i", 0.4349, 0.8997, 0.3959], ["O", "2i", 0.4697, 0.3267, 0.2958], ["N", "2i", 0.0845, -0.0012, 0.3113], ["N", "2i", 0.2058, 0.1021, 0.4499]], "relaxed_in": "r²SCAN+rVV10", "starting_structure": "a measured one from the Crystallography Open Database"}, "values": {"band_gap_eV": 3.86, "gap_type": "indirect", "valence_top_at": "zone-boundary point k = (0, 0, 0.5)", "conduction_bottom_at": "zone-boundary point k = (0.5, 0.5, 0.5)", "least_direct_gap_eV": 3.9, "least_direct_gap_at": "zone-boundary point k = (0.5, 0.5, 0.5)", "band_gap_with_spin_orbit_eV": 3.86}, "ground_state": {"method": "r²SCAN+rVV10", "program": "dft", "energy_above_hull_meV_per_atom": 148, "band_gap_eV": 3.06, "magnetic_order": "none"}, "notes_on_the_results": {"notes": ["Spin–orbit coupling doesn't change the gap in r²SCAN on this structure, and so is taken not to change HSE06's.", "The remaining notes are on the crystal's structure and ground state.", "Its volume ends 8% smaller than in the measured structure from which it began. The calculation leaves out thermal and zero-point expansion."]}, "run_times": {"this_property": ["HSE06 single point with band energies (78 atoms, 12 k-points, bands at 6 k-points): 30 s on 32 vCPUs (AMD EPYC).", "r²SCAN single point, 2 runs (78 atoms): 11 s (16 k-points) and 31 s (72 k-points) on 16 vCPUs (AMD EPYC).", "r²SCAN single point with band energies, 2 runs (78 atoms, 16 k-points): 17 s (bands at 30 k-points) and 34 s (bands at 82 k-points) on 16 vCPUs (AMD EPYC).", "r²SCAN+SOC single point with band energies (78 atoms, 16 k-points, with a search for the band edges over many further k-points): 33 s on 16 vCPUs (AMD EPYC).", "Together these used 50 vCPU-minutes.", "Of these, the runs added for a study of the band edges with spin–orbit coupling (methods run: r²SCAN, r²SCAN+SOC) used 34 vCPU-minutes.", "A calculation may also rest on runs that weren't added for it."]}}